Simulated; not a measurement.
{"formula": "Ca3BiP", "space_group": "P2_1/m", "property": "refractive index and optical absorption", "method": {"name": "r²SCAN with spin–orbit coupling, by independent particles, with the shift that would give HSE06's gap without the coupling, and without excitons, local fields or phonons", "program": "dft", "known_error": "In our tests it missed 15 measured gaps of compounds of Tl, Pb or Bi by 0.4 eV on average, mostly too low, and eight refractive indices were 4% too high."}, "notes": ["Each transition is smeared by 0.1 eV, which limits how well an onset is placed."], "caution": "Some of these results are doubtful; see the notes after them.", "values": {"refractive_index_at_long_wavelengths": 3.03, "electronic_permittivity": 9.17, "refractive_index_at_589_nm": 3.52, "refractive_index_at_589_nm_by_polarisation": {"along b": 3.22, "at 8° from a": 3.53, "nearly perpendicular to the ab plane": 3.81}, "birefringence_at_long_wavelengths": 0.079, "birefringence_at_589_nm": 0.591, "abbe_number": null, "onset_of_direct_absorption_at_1_per_μm_eV": 0.96, "onset_above_band_gap_eV": 0.27, "onset_of_direct_absorption_at_10_per_μm_eV": 1.83, "direct_absorption_at_589_nm_per_μm": 19, "efficiency_of_an_ideal_solar_cell_0.5_μm_thick_by_direct_absorption_percent": 19.2}, "structure": {"cell": {"a": 8.466, "b": 4.387, "c": 8.54, "beta": 95.94}, "sites": [["Ca", "2e", 0.0724, 0.25, 0.3338], ["Ca", "2e", 0.3119, 0.25, 0.9625], ["Ca", "2e", 0.6352, 0.25, 0.3824], ["Bi", "2e", 0.6426, 0.25, 0.7721], ["P", "2e", 0.1517, 0.25, 0.6655]], "relaxed_in": "r²SCAN+rVV10", "starting_structure": "a calculated one from the Alexandria database"}, "ground_state": {"method": "r²SCAN+rVV10", "program": "dft", "energy_above_hull_meV_per_atom": 75, "magnetic_order": "none"}, "notes_on_the_results": {"notes": ["Every transition is moved up by 0.12 eV, which without the coupling would make the least direct gap 0.81 eV, as in HSE06. The coupling narrows r²SCAN's least direct gap by 0.11 eV, to 0.59 eV, which the shift makes 0.70 eV. It narrows r²SCAN's band gap by 0.09 eV, and the same change turns the 0.78 eV in HSE06 into 0.69 eV.", "Some polarisation reaches 1 per μm at 0.91 eV, and at 1.17 eV all of them do, a spread of 0.26 eV. The first polarisation lies along b and the last at 19° from c, 90° apart.", "Up to 8 eV, the mean ε₂, smoothed by 0.1 eV, has a peak of 11 at 2.9 eV.", "Light of 589 nm lies above the direct gap, so the index there is the real part of a complex one, which we haven't tested and which can change fast with the wavelength. The mean index rises by 0.0009 from 656 to 486 nm, for an Abbe number of 2775.9, which doesn't count, since the crystal absorbs at or near those wavelengths.", "Sunlight (AM1.5G) offers 60.9 mA/cm² above the band gap of 0.69 eV, of which a film 500 nm thick on a mirror, with no reflection at its front, absorbs 51.0. With only the radiative loss of a perfect absorber with that gap, a film's efficiency would be 19.2%.", "Without the coupling, by the same functional and shift, absorption would reach 1 per μm at 1.14 eV, which is 0.36 eV above its band gap of 0.78 eV; the spread between polarisations would be 0.69 eV; at 589 nm the absorption would be 15 per μm and the index 3.67; a film's efficiency would be 20.1%.", "The onsets share the error of HSE06's gap. In our tests on 27 semiconductors to which it gave under 1 eV, HSE06 missed the measured gap by 0.2 eV on average.", "The remaining notes are on the crystal's structure and ground state.", "The crystal lies 75 meV per atom above another structure of this formula, one from OQMD in space group Pnma.", "Spin–orbit coupling narrows the gap in r²SCAN+rVV10 little, if at all. In our tests on such compounds of Pb, Bi or Po, that gap was typically 20 to 30% narrower than HSE06's, which may itself be too wide."]}, "run_times": {"this_property": ["r²SCAN single point, 2 runs (10 atoms): 9 s (36 k-points) and 29 s (140 k-points) on 4 vCPUs (Intel Xeon).", "r²SCAN single point with band energies (10 atoms, 72 k-points, bands at 140 k-points): 10 s on 16 vCPUs (Intel Xeon).", "r²SCAN single point with band energies (10 atoms, 72 k-points, bands at 21 k-points): 24 s on 4 vCPUs (Intel Xeon).", "HSE06 single point with band energies (10 atoms, 54 k-points, bands at 5 k-points): 51 s on 16 vCPUs (Intel Xeon).", "r²SCAN+SOC single point with band energies (10 atoms, 54 k-points, with a search for the band edges over many further k-points): 7 s on 16 vCPUs (AMD EPYC).", "r²SCAN+SOC ground state and band symmetries (10 atoms, 96 k-points): 2.0 min on 16 vCPUs (Intel Xeon).", "r²SCAN+SOC single point with independent-particle optics (10 atoms, 150 k-points, 1,200-point k-mesh for the optics, 272 bands): 13 min on 16 vCPUs (Intel Xeon).", "r²SCAN single point with independent-particle optics (10 atoms, 150 k-points, 1,200-point k-mesh for the optics, 136 bands): 59 s on 16 vCPUs (Intel Xeon).", "r²SCAN single point with independent-particle optics (10 atoms, 108 k-points, 136 bands, k·p interpolation between the k-points): 2.0 min on 4 vCPUs (Intel Xeon).", "Together these used 4.7 vCPU-hours."]}}